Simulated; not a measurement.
{"formula": "Sc3MgNi", "space_group": "P2_1/m", "property": "electric field gradients and quadrupole couplings", "method": {"name": "r²SCAN", "program": "our DFT code", "known_error": "In our tests on 74 crystals, none a known magnet or with a U, 83 quadrupole couplings lay typically 10% from the measured ones, but small ones can be far off, and in four salts with nearly degenerate d orbitals Fe's Mössbauer splittings were mostly 1.6 to 3 times too large."}, "notes": ["The gradients are for atoms at rest. Vzz is the tensor's principal value of largest size. A coupling is the size of eQVzz/h, for the isotope's tabulated quadrupole moment Q (Stone, IAEA, INDC(NDS)-0833, 2021). A site's number counts its element's sites in the structure's order.", "The gradient at Ni is less sure than the known error says. In our repeats of gradients over 0.3 × 10²¹ V/m² that passed our other checks, our DFT code's and VASP's sizes differed by over a quarter at 17 of 48 sites of Ni and 12 of 44 of Ir, against 4% of all others.", "The gradients are those of the magnetic state, whose order, uneven filling of the orbitals or slight distortion can give a site a gradient or an asymmetry that the structure's symmetry forbids. Where it makes a site's atoms differ, the largest is given. An NQR line leaves out the hyperfine field of that order, which would split it.", "The remaining notes are on the crystal's structure and ground state.", "r²SCAN can give a metal moments that are too large, or that the real one lacks, and can choose the wrong order."], "caution": "Some of these results are doubtful; see the notes after them.", "values": {"sites": {"Sc1": {"Vzz_1e21_V_per_m2": -2.86, "asymmetry": 0.51, "Vzz_axis": "at 12° to its shortest bond (to Ni)", "isotope": "45Sc", "quadrupole_coupling_size_MHz": 15.2, "highest_NQR_line_MHz": 3.18}, "Sc2": {"Vzz_1e21_V_per_m2": -1.72, "asymmetry": 0.57, "Vzz_axis": "at 51° to its shortest bond (to Ni)", "isotope": "45Sc", "quadrupole_coupling_size_MHz": 9.17, "highest_NQR_line_MHz": 1.9}, "Sc3": {"Vzz_1e21_V_per_m2": 1.68, "asymmetry": 0.13, "Vzz_axis": "at 85° to its shortest bond (to Ni)", "isotope": "45Sc", "quadrupole_coupling_size_MHz": 8.93, "highest_NQR_line_MHz": 1.91}, "Mg": {"Vzz_1e21_V_per_m2": 0.3, "asymmetry": 0.08, "isotope": "25Mg", "quadrupole_coupling_size_MHz": 1.45, "highest_NQR_line_MHz": 0.434}, "Ni": {"Vzz_1e21_V_per_m2": -9.22, "asymmetry": 0.45, "isotope": "61Ni", "quadrupole_coupling_size_MHz": 36.1, "highest_NQR_line_MHz": 18.7}}}, "structure": {"cell": {"a": 8.112, "b": 3.453, "c": 8.549, "beta": 115.01}, "sites": [["Sc", "2e", 0.0152, 0.25, 0.1728], ["Sc", "2e", 0.6388, 0.25, 0.7739], ["Sc", "2e", 0.7871, 0.25, 0.4577], ["Mg", "2e", 0.3239, 0.25, 0.896], ["Ni", "2e", 0.3765, 0.25, 0.4424]], "relaxed_in": "r²SCAN", "starting_structure": "a calculated one from the Alexandria database"}, "ground_state": {"method": "r²SCAN", "program": "our DFT code", "energy_above_hull_meV_per_atom": 84, "magnetic_order": "antiferromagnetic"}, "notes_on_the_results": {"notes": ["At Mg and Ni, a coarser mesh of k-points may change the gradient by up to a quarter, or by 0.04 × 10²¹ V/m² where it is small."]}, "run_times": {"this_property": ["Our DFT code, r²SCAN single point with electric field gradients, 2 runs (20 atoms, spin-polarised): 52 s (210 k-points) and 2.2 min (432 k-points) on 16 vCPUs (AMD EPYC)."]}}